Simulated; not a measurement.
{"formula": "La2Au3Ga5", "space_group": "Ibam", "property": "electric field gradients and quadrupole couplings", "method": {"name": "r²SCAN", "program": "dft", "known_error": "These runs use's own PAW data, which differ from the ground state's."}, "notes": ["The gradients are for atoms at rest. Vzz is the tensor's principal value of largest size. A coupling is the size of eQVzz/h, for the isotope's tabulated quadrupole moment Q (Stone, IAEA, INDC(NDS)-0833, 2021). A site's number counts its element's sites in the structure's order.", "Spin–orbit coupling is left out, which can move the gradients at and beside Au. In our tests it moved some heavy elements' by next to nothing, and Bi's in Bi₂Se₃ by over half."], "caution": "Some of these results are doubtful; see the notes after them.", "structure": {"cell": {"a": 10.588, "b": 12.426, "c": 6.254}, "sites": [["La", "8j", 0.2386, 0.3732, 0], ["Au", "4a", 0, 0, 0.25], ["Au", "8j", 0.1198, 0.6321, 0], ["Ga", "4b", 0.5, 0, 0.25], ["Ga", "8g", 0, 0.2352, 0.25], ["Ga", "8j", 0.1425, 0.118, 0]], "relaxed_in": "r²SCAN", "starting_structure": "a calculated one from the Alexandria database"}, "values": {"sites": {"La": {"Vzz_1e21_V_per_m2": 5.52, "asymmetry": 0.27, "isotope": "139La", "quadrupole_coupling_size_MHz": 27.5, "highest_NQR_line_MHz": 5.85}, "Au1": {"Vzz_1e21_V_per_m2": -10.1, "asymmetry": 0.1, "Vzz_axis": "along a", "isotope": "197Au", "quadrupole_coupling_size_MHz": 133, "highest_NQR_line_MHz": 66.6}, "Au2": {"Vzz_1e21_V_per_m2": -2.59, "asymmetry": 0.16, "Vzz_axis": "at 61° to its shortest bond (to Ga)", "isotope": "197Au", "quadrupole_coupling_size_MHz": 34.3, "highest_NQR_line_MHz": 17.2}, "Ga1": {"Vzz_1e21_V_per_m2": -3.24, "asymmetry": 0.65, "isotope": "69Ga", "quadrupole_coupling_size_MHz": 13.4, "highest_NQR_line_MHz": 7.16}, "Ga2": {"Vzz_1e21_V_per_m2": -5.73, "asymmetry": 0.1, "isotope": "69Ga", "quadrupole_coupling_size_MHz": 23.7, "highest_NQR_line_MHz": 11.9}, "Ga3": {"Vzz_1e21_V_per_m2": -1.73, "asymmetry": 0.35, "isotope": "69Ga", "quadrupole_coupling_size_MHz": 7.17, "highest_NQR_line_MHz": 3.66}}}, "ground_state": {"method": "r²SCAN", "program": "dft", "energy_above_hull_meV_per_atom": 0, "magnetic_order": "none"}, "notes_on_the_results": {"notes": ["By Löwdin's projections in the DFT code, Au1's d orbitals hold 9.57 electrons, and dxy + dx²−y² − (dxz + dyz)/2 − dz² is +0.02, with z along the axis of Vzz; Au2's d orbitals hold 9.51 electrons, and dxy + dx²−y² − (dxz + dyz)/2 − dz² is +0.01, with z along the axis of Vzz. These counts move charge from anions to cations, so they compare only between sites with like neighbours, and to about 0.03 electron. A positive imbalance makes Vzz more positive, but uneven p orbitals, which aren't counted, often outweigh it.", "The gradient at Au1 and Au2 is less sure than the known error says. Those of linear gold(I) were 11 to 38% too small, and those of square-planar gold(III) up to 1.9 mm/s off, most of all where the measured one is near zero.", "At La, Ga1, Ga2 and Ga3, a coarser mesh of k-points may change the gradient by up to a quarter, or by 0.04 × 10²¹ V/m² where it is small."]}, "run_times": {"this_property": ["r²SCAN single point with electric field gradients (20 atoms, 540 k-points): 1.7 min on 16 vCPUs (Intel Xeon).", "r²SCAN single point with electric field gradients on a coarser k-mesh as a check (20 atoms, 256 k-points): 39 s on 4 vCPUs (AMD EPYC).", "r²SCAN single point (20 atoms, 256 k-points): 28 s on 16 vCPUs (AMD EPYC).", "Together these used 37 vCPU-minutes."]}}